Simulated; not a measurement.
{"formula": "MnRh5S8", "space_group": "F-43m", "property": "electric field gradients and quadrupole couplings", "method": {"name": "r²SCAN", "program": "dft", "known_error": "In our tests on 74 crystals, none a known magnet or with a U, 83 quadrupole couplings lay typically 10% from the measured ones, but small ones can be far off, and in four salts with nearly degenerate d orbitals Fe's Mössbauer splittings were mostly 1.6 to 3 times too large."}, "notes": ["The gradients are for atoms at rest. Vzz is the tensor's principal value of largest size. A coupling is the size of eQVzz/h, for the isotope's tabulated quadrupole moment Q (Stone, IAEA, INDC(NDS)-0833, 2021). A site's number counts its element's sites in the structure's order.", "The gradients are those of the magnetic state, whose order, uneven filling of the orbitals or slight distortion can give a site a gradient or an asymmetry that the structure's symmetry forbids. Where it makes a site's atoms differ, the largest is given. An NQR line leaves out the hyperfine field of that order, which would split it.", "The remaining notes are on the crystal's structure and ground state.", "r²SCAN can choose the wrong magnetic order, or give one to a crystal that really has none."], "caution": "The crystal's structure or ground state is in some doubt; see the notes after the results.", "structure": {"cell": {"a": 9.928}, "sites": [["Mn", "4a", 0, 0, 0], ["Rh", "4c", 0.25, 0.25, 0.25], ["Rh", "16e", 0.6245, 0.6245, 0.6245], ["S", "16e", 0.3861, 0.3861, 0.3861], ["S", "16e", 0.8634, 0.8634, 0.8634]], "relaxed_in": "r²SCAN", "starting_structure": "a calculated one from the Alexandria database"}, "values": {"sites": {"Mn": {"Vzz_1e21_V_per_m2": 0.0}, "Rh1": {"Vzz_1e21_V_per_m2": 0.0}, "Rh2": {"Vzz_1e21_V_per_m2": -3.61, "asymmetry": 0.0}, "S1": {"Vzz_1e21_V_per_m2": 2.56, "asymmetry": 0.0, "Vzz_axis": "along ⟨111⟩ (towards a neighbouring Rh)", "isotope": "33S", "quadrupole_coupling_size_MHz": 4.3, "highest_NQR_line_MHz": 2.15}, "S2": {"Vzz_1e21_V_per_m2": -1.23, "asymmetry": 0.0, "Vzz_axis": "along ⟨111⟩ (towards a neighbouring Mn)", "isotope": "33S", "quadrupole_coupling_size_MHz": 2.06, "highest_NQR_line_MHz": 1.03}}}, "ground_state": {"method": "r²SCAN", "program": "dft", "energy_above_hull_meV_per_atom": 53, "magnetic_order": "ferrimagnetic"}, "notes_on_the_results": {"notes": ["By Löwdin's projections, S1's p orbital along the axis of Vzz holds 1.44 electrons, and the two across it 1.49 each on average; S2's p orbital along the axis of Vzz holds 1.56 electrons, and the two across it 1.51 each on average. These counts move charge from anions to cations, so they compare only between sites with like neighbours, and to about 0.03 electron. In our tests an imbalance of under 0.2 electron followed the gradient poorly.", "The remaining notes are on the crystal's structure and ground state.", "Calculated moments can open a gap as narrow as this crystal's in one that is really a metal, as r²SCAN's do in TaSe₂, though a real gap may also be wider.", "The ground state leaves out spin–orbit coupling, which is strong on Rh, and can change or remove the moments, and with them the order and any gap."]}, "run_times": {"this_property": ["r²SCAN single point with electric field gradients (14 atoms, 6×6×6 k-mesh, spin-polarised): 29 s on 4 vCPUs (AMD EPYC).", "r²SCAN single point (14 atoms, 6×6×6 k-mesh, spin-polarised): 33 s on 4 vCPUs (AMD EPYC).", "Together these used 4.1 vCPU-minutes."]}}